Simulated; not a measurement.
{"material": "ScPd₂Ga on AlGaAs₂(001)", "family": "metallic compounds on III–V and II–VI semiconductors", "design": {"semiconductor": "AlGaAs2", "face": "(001)", "contact": "ScPd2Ga"}, "name": "ScPd₂Ga on AlGaAs₂(001)", "semiconductor": "AlGaAs2", "semiconductor_face": "(001)", "contact": "ScPd2Ga", "contact_structure": "relaxed from COD 1523491", "contact_space_group": "Fm-3m", "spin": "none, so any magnetic order is left out", "terminating_element": null, "segregated_element": null, "method": "Periodic cells of alternating semiconductor and contact, each with two interfaces and its own orientation of the contact, which takes the strain. The learned potential PET-MAD chose each cell's endings and arrangement. Our DFT code then relaxed all but the semiconductor's middle in r²SCAN (PAW, 480 eV). A barrier joins r²SCAN's Fermi level to the bulk's HSE06 band edges through the electrostatic potential in that middle, with spin–orbit coupling in the valence edge. It and the interface energy are means of the cell's two interfaces. The interface energy is against the bulk semiconductor and the strained contact, whose strain energy is the learned potential's, at the chemical potentials given, which are in the middle of any range that is left free, and against the pure element for any added atoms. That with no reservoir has each cell at the potentials that favour it least, of those that the two crystals allow with the difference between the two mixed elements held as given. A relaxation has settled once its forces are under 0.12 eV/Å and the next step promises under 0.03 eV, or once they are under 0.35 eV/Å and two steps have gained under 0.03 eV.", "check_against_measurements": {"summary": "This method failed its comparison with measurements on such contacts. Against 47 published barriers of cleanly laid contacts on III–V crystals, nearly all pure metals and two on an antimony-covered face, it was 0.30 eV off (root mean square), and 0.19 eV too low on average. The difference between two contacts on one crystal was 0.22 eV off, which is worse than the 0.17 eV of predicting none, though the difference between two semiconductors under one metal did beat that. These compounds, the ordered alloys and interface energies are unchecked. So these values are this method's, and aren't known to be a real contact's.", "properties": {}}, "notes": ["with one cell, the barrier is that of the arrangement found, and another search could give a different one", "arsenic's chemical potential is against its layers as r²SCAN relaxed them, which lie much further apart than in grey arsenic", "every interface is clean and at 0 K; the search lets the outer 3 to 4 Å of each crystal mix, which for a reactive metal can take up most or all of the contact, as that may be only 11 Å thick", "the search is short and can miss the lowest arrangement, and the barriers have no image lowering or band bending", "the k-mesh is shifted to leave out the zone's centre, so states at a band's very edge aren't sampled; a negative barrier means that the Fermi level lies in the band, and its size is rough", "VASP supplied the band edges' small steps from the k-mesh to the true extrema, and the spin–orbit shift", "the two mixed elements' chemical potentials differ as the energies of formation of AlAs and GaAs do, or as nearly as the contact allows", "AlGaAs₂ is an ordered crystal, which stands for the alloy with equal parts", "a parent compound's calculated gap is 0.2 to 0.4 eV too narrow, so this crystal's is probably narrower than the real alloy's"], "caution": "Some of these results are doubtful; see the notes after them.", "electron_barrier_eV": 0.79, "hole_barrier_eV": 0.95, "hse06_band_gap_eV": 1.74, "interface_energy_J_per_m2": 0.69, "interface_energy_with_no_reservoir_J_per_m2": 1.66, "values_are": "means over the cells", "cells_without_a_result": 0, "barrier_standard_error_eV": 0.26, "barrier_standard_error_is": "from the difference between a cell's two interfaces", "chemical_potentials_against_the_elements_eV": {"Al": -0.79, "Ga": -0.45, "As": -0.45, "Sc": -1.57, "Pd": -0.79}, "cells": [{"contact_face": "(100)", "contact_strains_percent": [0.2, 0.2], "area_angstrom2": 80.6, "formula": "Al20As45Ga40Pd33Sc21", "electron_barrier_eV": 0.79, "hole_barrier_eV": 0.95, "interface_energy_J_per_m2": 0.69, "rough_electron_barriers_at_the_semiconductors_upper_and_lower_faces_from_the_field_in_its_middle_eV": [0.52, 1.05], "k_mesh": [4, 4, 1], "largest_force_eV_per_angstrom": 0.066, "relaxation_settled": true, "thickest_mixed_layer_angstrom": 0.0, "contact_atoms": 74, "contact_atoms_over_3.6_angstrom_from_the_semiconductors": 55, "structure_from_the_learned_potential": {"lattice_angstrom": [[4.015, 8.029, 0.0], [-8.029, 4.015, 0.0], [0.015, 3.638, 39.66]], "species": ["Ga", "Ga", "Ga", "Ga", "Sc", "Sc", "Sc", "Sc", "Pd", "Pd", "Pd", "Pd", "Pd", "Pd", "Pd", "Pd", "Sc", "Ga", "Ga", "Ga", "Ga", "Sc", "Sc", "Sc", "Pd", "As", "As", "As", "As", "As", "Al", "Al", "Al", "Al", "Al", "As", "As", "As", "As", "As", "Ga", "Ga", "Ga", "Ga", "Ga", "As", "As", "As", "As", "As", "Al", "Al", "Al", "Al", "Al", "As", "As", "As", "As", "As", "Ga", "Ga", "Ga", "Ga", "Ga", "As", "As", "As", "As", "As", "Al", "Al", "Al", "Al", "Al", "As", "As", "As", "As", "As", "Ga", "Ga", "Ga", "Ga", "Ga", "As", "As", "As", "As", "As", "Al", "Al", "Al", "Al", "Al", "As", "As", "As", "As", "As", "Ga", "Ga", "Ga", "Ga", "Ga", "As", "As", "As", "As", "Sc", "As", "Sc", "Sc", "Sc", "Ga", "Ga", "Ga", "Ga", "Sc", "Pd", "Pd", "Pd", "Pd", "Pd", "Pd", "Pd", "Pd", "Sc", "Sc", "Sc", "Sc", "Ga", "Ga", "Ga", "Ga", "Pd", "Pd", "Pd", "Pd", "Pd", "Pd", "Pd", "Pd", "Sc", "Sc", "Sc", "Sc", "Ga", "Ga", "Ga", "Ga", "Pd", "Pd", "Pd", "Pd", "Pd", "Pd", "Pd", "Pd"], "cartesian_positions_angstrom": [[2.141, 6.382, -16.642], [-3.984, 4.396, -16.659], [-1.912, 8.428, -16.638], [0.024, 2.372, -16.623], [1.067, 9.333, -16.632], [-2.885, 11.522, -16.642], [-1.075, 5.356, -16.582], [-4.942, 7.503, -16.535], [0.304, 7.202, -15.086], [0.862, 4.25, -15.0], [-4.895, 2.521, -15.047], [-0.87, 0.467, -15.005], [-3.946, 9.618, -15.022], [-1.97, 3.25, -14.982], [-6.077, 5.532, -14.954], [-3.142, 6.062, -14.882], [-1.982, 8.324, -13.733], [0.992, 9.257, -13.671], [-4.897, 7.477, -13.635], [-2.926, 11.508, -13.619], [-0.973, 5.442, -13.552], [2.104, 6.179, -13.245], [-3.976, 4.25, -13.118], [-0.008, 2.487, -12.945], [-0.021, 7.491, -12.147], [1.848, 4.0, -11.476], [-1.936, 3.988, -11.426], [2.357, 8.149, -11.432], [-5.978, 4.037, -11.36], [-2.356, 7.991, -11.224], [-1.994, 5.981, -9.944], [2.007, 6.074, -9.977], [-2.051, 10.038, -9.944], [-5.996, 6.064, -9.935], [-1.978, 2.038, -9.901], [0.016, 6.034, -8.54], [-0.011, 10.042, -8.546], [-4.004, 5.982, -8.504], [-4.04, 10.054, -8.511], [0.03, 2.038, -8.496], [-4.016, 8.023, -7.108], [0.006, 8.04, -7.108], [-4.028, 3.995, -7.081], [4.003, 8.041, -7.086], [0.022, 4.04, -7.08], [-6.033, 4.008, -5.662], [2.023, 4.015, -5.661], [2.0, 8.035, -5.665], [-2.003, 4.017, -5.672], [-2.004, 8.03, -5.681], [-2.007, 10.037, -4.256], [-6.022, 6.022, -4.256], [2.007, 6.022, -4.256], [-2.007, 2.007, -4.256], [-2.007, 6.022, -4.256], [0.0, 10.037, -2.844], [-4.015, 6.022, -2.844], [-4.015, 10.037, -2.844], [0.0, 2.007, -2.844], [0.0, 6.022, -2.844], [-4.015, 4.015, -1.422], [-4.015, 8.029, -1.422], [0.0, 0.0, -1.422], [0.0, 4.015, -1.422], [0.0, 8.029, -1.422], [-6.022, 4.015, 0.0], [2.007, 4.015, 0.0], [2.007, 8.029, 0.0], [-2.007, 4.015, 0.0], [-2.007, 8.029, 0.0], [-2.007, 10.037, 1.411], [-6.022, 6.022, 1.411], [2.007, 6.022, 1.411], [-2.007, 2.007, 1.411], [-2.007, 6.022, 1.411], [0.0, 10.037, 2.822], [-4.015, 6.022, 2.822], [-4.015, 10.037, 2.822], [0.0, 2.007, 2.822], [0.0, 6.022, 2.822], [-4.015, 4.015, 4.245], [-4.015, 8.029, 4.245], [0.0, 0.0, 4.245], [0.0, 4.015, 4.245], [0.0, 8.029, 4.245], [-6.021, 4.012, 5.696], [2.011, 4.013, 5.683], [2.013, 8.024, 5.683], [-2.011, 4.013, 5.687], [-2.011, 8.018, 5.681], [-1.969, 10.016, 7.077], [1.986, 6.017, 7.082], [-2.008, 2.002, 7.077], [-6.073, 6.033, 7.087], [-2.001, 6.021, 7.092], [-3.99, 10.115, 8.484], [-4.055, 5.933, 8.498], [-0.002, 6.018, 8.522], [0.031, 9.923, 8.529], [-0.041, 2.09, 8.542], [-3.998, 8.037, 9.782], [-4.052, 3.846, 9.935], [0.047, 0.127, 9.947], [-0.097, 4.085, 10.019], [0.108, 7.945, 10.03], [-6.009, 3.998, 11.401], [-2.165, 4.081, 11.48], [2.182, 7.943, 11.51], [1.73, 4.194, 11.66], [-4.306, 6.273, 11.813], [-1.64, 7.803, 11.749], [-3.621, 9.729, 11.876], [0.158, 6.065, 13.154], [-1.954, 2.016, 13.259], [1.154, 3.001, 13.797], [-0.982, 9.092, 13.81], [-2.899, 4.856, 13.855], [3.058, 7.213, 13.876], [-5.948, 4.026, 14.084], [-4.491, 6.714, 14.573], [-3.36, 9.391, 14.626], [-1.721, 6.893, 15.109], [-0.845, 4.072, 15.18], [-0.176, 1.243, 15.149], [1.911, 5.172, 15.162], [-3.695, 2.82, 15.195], [1.007, 8.009, 15.21], [-3.035, 5.039, 16.692], [1.288, 2.981, 16.69], [-1.15, 9.079, 16.694], [3.206, 7.067, 16.71], [0.07, 6.026, 16.746], [-3.95, 8.046, 16.824], [-1.905, 2.022, 16.875], [-5.92, 4.038, 16.929], [0.962, 8.038, 18.256], [-2.997, 10.112, 18.439], [-0.814, 4.02, 18.28], [-4.857, 6.017, 18.443], [0.147, 1.098, 18.371], [-3.954, 2.915, 18.322], [2.108, 5.128, 18.331], [-1.963, 6.953, 18.344], [-3.932, 8.075, 19.928], [0.081, 6.05, 19.884], [-5.901, 4.022, 19.968], [-1.93, 1.992, 19.896], [1.155, 3.078, 19.898], [-2.906, 4.916, 19.889], [3.052, 7.15, 19.908], [-0.984, 9.003, 19.911], [2.105, 5.174, 21.466], [-1.948, 6.936, 21.445], [0.127, 1.096, 21.494], [-3.935, 2.877, 21.512], [-3.012, 10.104, 21.513], [1.013, 8.034, 21.505], [-4.878, 6.048, 21.481], [-0.877, 4.016, 21.407]]}, "structure_relaxed_in_r2scan": {"lattice_angstrom": [[4.015, 8.029, 0.0], [-8.029, 4.015, 0.0], [0.033, 3.646, 39.645]], "species": ["Ga", "Ga", "Ga", "Ga", "Sc", "Sc", "Sc", "Sc", "Pd", "Pd", "Pd", "Pd", "Pd", "Pd", "Pd", "Pd", "Sc", "Ga", "Ga", "Ga", "Ga", "Sc", "Sc", "Sc", "Pd", "As", "As", "As", "As", "As", "Al", "Al", "Al", "Al", "Al", "As", "As", "As", "As", "As", "Ga", "Ga", "Ga", "Ga", "Ga", "As", "As", "As", "As", "As", "Al", "Al", "Al", "Al", "Al", "As", "As", "As", "As", "As", "Ga", "Ga", "Ga", "Ga", "Ga", "As", "As", "As", "As", "As", "Al", "Al", "Al", "Al", "Al", "As", "As", "As", "As", "As", "Ga", "Ga", "Ga", "Ga", "Ga", "As", "As", "As", "As", "As", "Al", "Al", "Al", "Al", "Al", "As", "As", "As", "As", "As", "Ga", "Ga", "Ga", "Ga", "Ga", "As", "As", "As", "As", "Sc", "As", "Sc", "Sc", "Sc", "Ga", "Ga", "Ga", "Ga", "Sc", "Pd", "Pd", "Pd", "Pd", "Pd", "Pd", "Pd", "Pd", "Sc", "Sc", "Sc", "Sc", "Ga", "Ga", "Ga", "Ga", "Pd", "Pd", "Pd", "Pd", "Pd", "Pd", "Pd", "Pd", "Sc", "Sc", "Sc", "Sc", "Ga", "Ga", "Ga", "Ga", "Pd", "Pd", "Pd", "Pd", "Pd", "Pd", "Pd", "Pd"], "cartesian_positions_angstrom": [[2.133, 6.395, -16.622], [-4.008, 4.368, -16.642], [-1.911, 8.398, -16.62], [-0.001, 2.373, -16.634], [1.084, 9.295, -16.632], [-2.877, 11.573, -16.652], [-1.096, 5.28, -16.559], [-4.983, 7.536, -16.519], [0.284, 7.172, -15.095], [0.781, 4.178, -14.942], [-4.93, 2.442, -15.076], [-0.845, 0.489, -14.989], [-3.886, 9.659, -15.058], [-2.041, 3.207, -14.969], [-6.085, 5.544, -14.982], [-3.188, 6.022, -14.868], [-2.053, 8.27, -13.709], [0.976, 9.21, -13.695], [-4.928, 7.48, -13.667], [-2.889, 11.525, -13.649], [-1.035, 5.419, -13.577], [2.127, 6.148, -13.276], [-3.988, 4.198, -13.104], [0.004, 2.451, -12.858], [-0.013, 7.425, -12.223], [1.884, 4.011, -11.472], [-1.921, 4.028, -11.412], [2.312, 8.15, -11.423], [-6.005, 4.057, -11.359], [-2.254, 8.032, -11.156], [-1.988, 6.0, -9.914], [2.023, 6.074, -9.979], [-2.027, 10.071, -9.915], [-5.984, 6.073, -9.941], [-1.979, 2.044, -9.91], [0.034, 6.027, -8.524], [0.006, 10.064, -8.523], [-4.002, 5.995, -8.494], [-4.034, 10.066, -8.503], [0.034, 2.045, -8.501], [-4.01, 8.032, -7.109], [0.013, 8.043, -7.115], [-4.02, 4.012, -7.069], [4.004, 8.051, -7.089], [0.027, 4.038, -7.08], [-6.032, 4.011, -5.658], [2.026, 4.016, -5.658], [2.002, 8.039, -5.663], [-1.997, 4.02, -5.664], [-1.999, 8.031, -5.68], [-2.007, 10.037, -4.256], [-6.022, 6.022, -4.256], [2.007, 6.022, -4.256], [-2.007, 2.007, -4.256], [-2.007, 6.022, -4.256], [0.0, 10.037, -2.844], [-4.015, 6.022, -2.844], [-4.015, 10.037, -2.844], [0.0, 2.007, -2.844], [0.0, 6.022, -2.844], [-4.015, 4.015, -1.422], [-4.015, 8.029, -1.422], [0.0, 0.0, -1.422], [0.0, 4.015, -1.422], [0.0, 8.029, -1.422], [-6.022, 4.015, 0.0], [2.007, 4.015, 0.0], [2.007, 8.029, 0.0], [-2.007, 4.015, 0.0], [-2.007, 8.029, 0.0], [-2.007, 10.037, 1.411], [-6.022, 6.022, 1.411], [2.007, 6.022, 1.411], [-2.007, 2.007, 1.411], [-2.007, 6.022, 1.411], [0.0, 10.037, 2.822], [-4.015, 6.022, 2.822], [-4.015, 10.037, 2.822], [0.0, 2.007, 2.822], [0.0, 6.022, 2.822], [-4.015, 4.015, 4.245], [-4.015, 8.029, 4.245], [0.0, 0.0, 4.245], [0.0, 4.015, 4.245], [0.0, 8.029, 4.245], [-6.023, 4.013, 5.68], [2.011, 4.016, 5.671], [2.008, 8.028, 5.665], [-2.01, 4.014, 5.672], [-2.015, 8.014, 5.669], [-1.978, 10.017, 7.074], [1.988, 6.022, 7.081], [-2.006, 2.002, 7.077], [-6.065, 6.032, 7.088], [-2.005, 6.016, 7.097], [-3.996, 10.136, 8.464], [-4.054, 5.918, 8.487], [-0.002, 6.02, 8.51], [0.027, 9.912, 8.506], [-0.037, 2.102, 8.528], [-4.003, 8.041, 9.73], [-4.073, 3.821, 9.93], [0.055, 0.145, 9.948], [-0.102, 4.092, 10.031], [0.104, 7.944, 10.042], [-6.012, 3.994, 11.392], [-2.191, 4.084, 11.462], [2.198, 7.934, 11.502], [1.693, 4.197, 11.68], [-4.295, 6.299, 11.781], [-1.594, 7.789, 11.784], [-3.61, 9.698, 11.852], [0.184, 6.075, 13.176], [-1.945, 2.015, 13.225], [1.161, 3.035, 13.801], [-0.974, 9.061, 13.811], [-2.881, 4.865, 13.857], [3.069, 7.213, 13.881], [-5.945, 4.029, 14.112], [-4.486, 6.708, 14.513], [-3.351, 9.389, 14.578], [-1.755, 6.891, 15.163], [-0.839, 4.079, 15.196], [-0.182, 1.264, 15.106], [1.958, 5.178, 15.214], [-3.672, 2.804, 15.139], [1.021, 8.009, 15.23], [-3.002, 5.007, 16.692], [1.296, 2.985, 16.676], [-1.144, 9.082, 16.67], [3.192, 7.104, 16.708], [0.074, 6.036, 16.755], [-3.95, 8.035, 16.8], [-1.902, 2.03, 16.863], [-5.919, 4.036, 16.943], [0.943, 8.081, 18.267], [-3.003, 10.102, 18.403], [-0.785, 3.995, 18.286], [-4.837, 5.984, 18.42], [0.177, 1.112, 18.366], [-3.978, 2.913, 18.324], [2.147, 5.156, 18.364], [-2.008, 6.97, 18.368], [-3.945, 8.076, 19.941], [0.077, 6.057, 19.858], [-5.91, 4.009, 19.984], [-1.926, 1.997, 19.892], [1.196, 3.08, 19.882], [-2.914, 4.886, 19.882], [3.084, 7.188, 19.908], [-1.013, 9.005, 19.907], [2.126, 5.237, 21.455], [-1.975, 6.909, 21.414], [0.161, 1.134, 21.535], [-3.98, 2.827, 21.548], [-3.016, 10.114, 21.568], [1.011, 8.052, 21.458], [-4.859, 6.015, 21.497], [-0.851, 4.005, 21.366]]}}], "notes_on_the_results": {"notes": ["the search could add or remove atoms at the chemical potentials given, as if from a reservoir, and the interface energy includes what that gained; had the two crystals been their only source, with pure elements left over or the alloy's proportions shifted, the same cells would give 1.66 J/m², or less if those elements reacted in turn", "along (001) this ordered alloy is a stack of pure planes, and the search tried only three of each face's four endings, so which parent compound's layer meets the contact, and a surplus of up to a plane, may come from that limit or from only a slight preference"]}, "run_times": ["structure search with the learned potential PET-MAD (159 atoms): 628 s on 16 vCPUs (AMD EPYC).", "r²SCAN relaxation in our DFT code (159 atoms): 212 s on 16 vCPUs (AMD EPYC).", "r²SCAN single point in our DFT code (159 atoms): 719 s on 60 vCPUs (Intel Xeon)."]}